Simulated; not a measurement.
{"formula": "LaRu4P12", "space_group": "Im-3", "property": "phonon-limited electrical resistivity", "method": {"name": "An attempt at harmonic phonons and their coupling to the electrons by linear response in r²SCAN, without spin–orbit coupling, and then at the Boltzmann equation, whose result our own script scales to the converged plasma energy", "program": "dft"}, "notes": ["The DFT code relaxed the crystal again in r²SCAN, where its volume is the same. Linear response gave its harmonic phonons and their coupling to the electrons, on a mesh that stands for a supercell 14 Å wide. The electrons' smearing of 0.4 eV, with which the phonons were calculated, can hide a weak charge-density wave. For the sums over the Fermi surface, the phonons and their coupling were interpolated onto a much denser mesh."], "caution": "Some of these results are doubtful; see the notes after them.", "structure": {"cell": {"a": 8.085}, "sites": [["La", "2a", 0, 0, 0], ["Ru", "8c", 0.25, 0.25, 0.25], ["P", "24g", 0, 0.1439, 0.3583]], "relaxed_in": "r²SCAN", "starting_structure": "a calculated one from the Materials Project"}, "values": {"resistivity_300K_microohm_cm": null}, "ground_state": {"method": "r²SCAN", "program": "dft", "energy_above_hull_meV_per_atom": 0, "magnetic_order": "none"}, "notes_on_the_results": {"notes": ["No value is given. Its Fermi surface has features that are too fine for the mesh. There were 2 runs, in which the phonons' mesh, the k-points and the Fermi surface's mesh stood for supercells of the following widths. At 14, 28 and 84 Å, the Fermi surface wasn't well resolved, and λ was 0.70. At 14, 28 and 112 Å, the same happened. No larger mesh was tried, by our limits on a calculation's memory and time.", "The run's numbers follow all the same. They may be far off.", "By the Boltzmann equation, phonons give a perfect crystal 216 μΩ cm at 300 K.", "Carriers, in r²SCAN: a plasma energy of 1.56 eV, 0.40 states per eV per atom at the Fermi level, and a root mean square speed of 0.19 × 10⁶ m/s. The density of states is averaged over much less than 0.1 eV, and a mean over that range differs from it.", "Scattering: λ = 0.70, and λ_tr = 0.72 with each collision counted by how much it turns the current. Half of λ_tr comes from phonons under 26.9 meV. The lifetime, by Drude's formula, is 9.28 fs.", "In μΩ cm, the resistivity is 1207 λ_tr over the square of the plasma energy in eV, times 0.88 for how fully 300 K excites the phonons, and times 0.68 for the rest: the current favours the states that scatter least, and the bands change within kT of the Fermi level. With only the temperature and the phonons' excitation changed, as in Ziman's formula, it rises by 0.413% per K at 300 K, and falls to 18.4 μΩ cm at 77 K, where that formula errs high. Half of the resistivity at 77 K comes from phonons under 22.9 meV.", "The mean free path, weighted by the current, is 3.20 nm. A square wire 8 nm wide along an edge of the cubic cell would have 256 μΩ cm, if its walls scatter every electron diffusely. Wires in other directions may differ: in our two tests on cubic metals, they gave up to 7% more in NiAl, and about twice as much in ReO₃.", "By Drude's formula, the resistivity is scaled from the plasma energy on the Fermi surface's mesh to the converged one. The mean free path isn't scaled, and its change with the mesh isn't given. With an eighth of the points on the mesh for the Fermi surface, the resistivity comes out within 1%, and the wire's differs by under 1%. The density of states on the mesh for the Fermi surface is 11% above the converged one, so λ is probably about as much too high. The figure that is given for the states at the Fermi level is the converged one, and not the mesh's. These numbers are from the run at 14, 28 and 112 Å.", "The Fermi level lies on a narrow peak, where the density of states is 118% above its mean over about 0.2 eV either way. The smeared phonons don't feel that peak, and scattering would wash it out, so λ may be too high."], "on_the_method": {"known_error": "In our tests it gave 0.35 to 1.6 times the measured resistivities of 37 compounds, and typically 0.85 times. Those runs had passed the checks that this one failed."}}, "run_times": {"this_property": ["r²SCAN single point, 2 runs (17 atoms): 4 s (32 k-points) and 11 s (7×7×7 k-mesh) on 4 vCPUs (Intel Xeon).", "r²SCAN relaxation (17 atoms, 6×6×6 k-mesh, 2 steps): 7 s on 16 vCPUs (Intel Xeon).", "r²SCAN DFPT electron–phonon coupling with its ground state, Boltzmann resistivity and Eliashberg equations, 2 runs (17 atoms, 4×4×4 k-mesh, 2×2×2 q-mesh): 18 min (16×16×16 fine k- and q-mesh) and 20 min (12×12×12 fine k- and q-mesh) on 60 vCPUs (Intel Xeon).", "Together these used 38 vCPU-hours."]}}